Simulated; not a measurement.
{"formula": "SrMgIn2", "space_group": "P4/mmm", "property": "relaxed structure and formation energy", "method": {"name": "r²SCAN", "program": "dft", "known_error": "On alloys and other crystals with few anions or none in our tests, it missed measured formation enthalpies by 0.05 eV per atom and volumes by 1.5% on average. Its competing phases and elements may have used any of our builds. Put on one zero, their energies agreed within 0.13 meV per atom in nine of ten, but about one magnetic run in fifty ended in another state."}, "notes": ["A learned potential took the relaxation's first steps, and DFT finished it. No distortion of lower symmetry was looked for, except any that an order of spins or orbitals brings, so the crystal may be unstable against one.", "The hull is built from a list of measured and predicted phases of these elements, in the same method. Most of those were relaxed by a learned potential and then loosely by DFT, which in a few left the potential's cell as it was.", "The states at the Fermi level are averaged over about 0.1 eV.", "The formation energy is relative to fcc Sr (ferromagnetic in r²SCAN, unlike the real metal; the moments lower that metal by about 8 meV per Sr atom), hcp Mg and tetragonal In."], "values": {"formation_energy_eV_per_atom": -0.381, "energy_above_hull_meV_per_atom": 91, "cohesive_energy_eV_per_atom": 2.46, "band_gap_eV": 0.0, "states_at_fermi_level_per_eV_per_atom": 0.31, "unenhanced_sommerfeld_coefficient_mJ_per_K2_per_mol_of_atoms": 0.74, "density_g_per_cm3": 5.18, "volume_Å3_per_atom": 27.36, "magnetic_order": "none", "dimensions_of_bonding": 3, "is_polar": false, "nearest_neighbours_Å": {"Mg–In": 3.09, "Sr–In": 3.51}, "neighbours": {"Sr": "8 In at 3.51 Å, 4 Sr at 3.76 Å and 2 Mg at 3.88 Å", "Mg": "8 In at 3.09 Å, 4 Mg at 3.76 Å and 2 Sr at 3.88 Å", "In": "4 Mg at 3.09 Å, 1 In at 3.17 Å and 4 Sr at 3.51 Å"}, "lowest_mixture_of_other_formulas": [{"formula": "SrMg2In2", "space_group": "I4/mmm", "share_of_atoms": 0.625, "formation_energy_eV_per_atom": -0.382, "structure_is_from": "the Materials Project"}, {"formula": "SrIn2", "space_group": "P6_3/mmc", "share_of_atoms": 0.375, "formation_energy_eV_per_atom": -0.621, "structure_is_from": "the Materials Project"}], "energy_above_that_mixture_meV_per_atom": 91}, "structure": {"cell": {"a": 3.758, "c": 7.751}, "sites": [["Sr", "1a", 0, 0, 0], ["Mg", "1b", 0, 0, 0.5], ["In", "2h", 0.5, 0.5, 0.2957]], "relaxed_in": "r²SCAN", "before_relaxation": {"source": "a calculated one from the Alexandria database", "space_group": "P4/mmm", "cell": {"a": 3.768, "c": 7.849}, "sites": [["Sr", "1a", 0, 0, 0], ["Mg", "1b", 0, 0, 0.5], ["In", "2h", 0.5, 0.5, 0.2932]]}}, "notes_on_the_results": {"notes": ["Another structure of this formula, one from Alexandria in space group Pnma, lies 65 meV per atom below the crystal. That structure has a formation energy of −0.446 eV per atom and 27.8 Å³ per atom, and is listed with 16 atoms in its primitive cell. On its own mesh of k-points, that structure's gap is zero in r²SCAN.", "No moments survive from a start with parallel spins."]}, "run_times": {"relaxation_and_ground_state": ["The learned potential PET-MAD, first guess at the structure, which DFT may not use (4 atoms): 10 s on 4 vCPUs (AMD EPYC).", "r²SCAN single point, 3 runs (4 atoms): from 4 s (294 k-points, light settings) to 7 s (72 k-points, spin-polarised) on 4 vCPUs (Intel Xeon), summing to 17 s.", "r²SCAN relaxation (4 atoms, 384 k-points, 5 steps): 12 s on 4 vCPUs (Intel Xeon).", "r²SCAN relaxation (4 atoms, 1,960 k-points, 6 steps): 16 s on 16 vCPUs (Intel Xeon).", "r²SCAN single point with band energies (4 atoms, 384 k-points, bands at 205 k-points): 10 s on 4 vCPUs (Intel Xeon).", "Together these used 7.5 vCPU-minutes."]}}